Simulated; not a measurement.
{"formula": "Al4C3", "space_group": "R-3m", "property": "barrier to an ion's migration", "of": {"ion": "Al", "charge": 3, "mechanism": "vacancy", "path": "the easiest"}, "method": {"name": "HSE06 in a supercell, on paths from nudged elastic bands in the learned potential PET-MAD", "program": "The DFT code, with UPET 0.3.1 and ASE 3.30 for the paths", "known_error": "In our tests on 21 barriers of charged defects in insulators, nearly all of them vacancies, HSE06 missed the measured one by 0.16 eV on average and was too low in 17, where r²SCAN missed by 0.13 eV; none of those had a charge of over 2, for which supercells err more."}, "notes": ["The barrier is the least energy, above the lowest form of one isolated vacancy, at which the hops that were found join into an endless path. The energy to make the vacancy, its binding to other defects, and zero-point motion are left out.", "The potential's own values and the size corrections come from structures that the learned potential PET-MAD relaxed and DFT didn't. The potential was trained on r²SCAN, and has no notion of charge.", "Each energy has its own size correction, for the strain between the defect and its periodic copies, which the potential finds in a cell of 224 atoms. By a sum over point charges, the charge's interaction with its copies makes the barrier too high by about 0.8 eV divided by the static permittivity, which wasn't calculated.", "HSE06 samples the supercell's whole zone with one special k-point.", "An element's sites are numbered in the order in which the structure lists them.", "Fixed settings of the search for hops, unless a run says otherwise: BFGS relaxes the defect's forms to 0.015 eV/Å or for 150 steps, whichever comes first. A band starts with 5 to 9 images between its ends, and has springs of 1 eV/Å² and the improved tangent. FIRE moves it to 0.3 eV/Å or for 25 steps, and then, with its top image climbing and looser limits for the others, to 0.04 eV/Å or for 80 steps. A band that passes a resting place is split there. A top image that hasn't settled is then moved on its own, by BFGS. A hop is given up if its ends relax to other places, if over 0.12 eV/Å is left on its top image, or if an atom jumps over 2.2 Å between images. In a larger cell BFGS relaxes each form and saddle to 0.01 eV/Å or for 110 steps, with a saddle kept from moving along its band. Any band still running 120 minutes into the search is stopped, and so is any relaxation at 180 minutes.", "Fixed settings of DFT's correction of a hop: it takes up to 10 quasi-Newton steps, which start from the potential's force constants and move no atom over 0.2 Å. They end once the next is predicted to change the energy by under 0.02 eV, or 0.06 after the last that is allowed, and that change is added. A saddle whose first forces reach 0.15 eV/Å (rms) is also tested by a step off it, if any step is left. HSE06 takes its own such steps after the semilocal functional's, from that one's geometry and force constants wherever it has settled the cell.", "The remaining notes are on the crystal's structure and ground state.", "The gap in r²SCAN is typically 20 to 30% too narrow, by our tests."], "caution": "Some of these results are doubtful; see the notes after them.", "values": {"barrier_eV": 0.76, "path_crosses_the_crystal": "in the ab plane", "hops_calculated_in_DFT": [{"between": "Al2 and Al2", "length_Å": 3.34, "direction": "along a", "saddle_above_the_lowest_form_eV": 0.76}], "neighbours_of_the_moving_ion": {"at_the_limiting_saddle": "2 C at 1.91 to 1.99 Å, 1 more C at 2.42 Å and 4 Al at 2.48 to 2.89 Å", "nearest_other_atom_there": "C at 2.65 Å", "nearest_C_there_had_they_not_moved": "1.88 Å", "nearest_C_when_it_is_on_its_lattice_site": "4 at 1.91 to 2.17 Å"}, "size_correction_in_the_barrier_eV": -0.12, "by_the_learned_potential_alone": {"barrier_eV": 0.88, "energies_along_the_limiting_hop_without_size_correction_eV": [0.0, 0.33, 0.81, 1.01, 0.78, 1.0, 0.8, 0.33, 0.0], "limiting_hop_bows_by_Å": 0.6}}, "structure": {"cell": {"a": 3.337, "c": 24.948}, "sites": [["Al", "6c", 0, 0, 0.1301], ["Al", "6c", 0, 0, 0.2935], ["C", "3a", 0, 0, 0], ["C", "6c", 0, 0, 0.2168]], "relaxed_in": "r²SCAN", "starting_structure": "a measured one from the Crystallography Open Database"}, "ground_state": {"method": "r²SCAN", "program": "dft", "energy_above_hull_meV_per_atom": 0, "magnetic_order": "none"}, "notes_on_the_results": {"notes": ["The supercell has 112 atoms and repeats every 11.3 Å, with the crystal's lattice held. The vacancy is made by removing Al³⁺, against a uniform background charge, so no polaron goes with it. A real vacancy may take a lower charge than that. The lattice is r²SCAN's, and HSE06's own could give another barrier. The potential has no notion of charge, so its own energies may be those of another charge.", "As the potential relaxes it, without DFT, the vacancy is lowest at Al2. It is 2.73 eV higher at Al1.", "In the potential, and before any correction for the cell's size, the limiting hop has a resting place on the way, 0.23 eV below the saddle.", "For comparison, r²SCAN by the DFT code puts the limiting saddle 0.75 eV above the same form of the vacancy, with the same correction for the cell's size, where HSE06 has 0.76.", "On the vacancy and the saddle as r²SCAN had relaxed them, HSE06 found forces of 0.02 and 0.03 eV/Å (rms), so small that the gain from relaxing was only estimated.", "HSE06's barrier was sought only for the easiest path. In the semilocal functional, the easiest path takes 0.75 eV, and joining hops into one network in all three directions takes 5.58 eV, by a calculation that rests partly on structures which only the potential relaxed.", "In the supercell the potential has 1.01 eV for the saddle that limits its own easiest path, and on the same structures, with no atom moved, a second potential, PET-OMat, has 1.07 eV.", "The search follows a limited number of forms and hops, and can miss a lower path. Of 7 candidate hops, 5 were followed to a saddle."]}, "run_times": {"this_property": ["HSE06 single point, 3 runs: from 5 s (7 atoms, 100 k-points) to 47 s (111 atoms, 1 k-point, charged cell) on 16 vCPUs (AMD EPYC), summing to 96 s.", "r²SCAN single point, 6 runs: from 4 s (7 atoms, 100 k-points) to 21 s (111 atoms, 1 k-point, charged cell) on 4 vCPUs (AMD EPYC), summing to 81 s.", "The learned potential PET-MAD, relaxations and nudged elastic bands for a vacancy's hops (111 atoms, at least 5 paths, minima and saddles relaxed again with 223 atoms): 13 min on 16 vCPUs (AMD EPYC).", "The learned potential PET-MAD, finite-difference Hessian to precondition DFT's steps, 2 runs (111 atoms): 3.5 min each on 4 vCPUs (AMD EPYC).", "Together these used 4.4 vCPU-hours."]}}